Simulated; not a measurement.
{"formula": "Lu2SiAt2", "space_group": "R-3m", "property": "band gap", "method": {"name": "HSE06, without phonons or spin–orbit coupling, but for the values that name the coupling", "program": "dft", "known_error": "In our tests on 27 semiconductors to which it gave under 1 eV, HSE06 missed the measured gap by 0.2 eV on average."}, "notes": ["The change that spin–orbit coupling makes to the gap is from HSE06 made self-consistent with it.", "In our tests on 16 gaps under 4 eV, HSE06 with the coupling was 0.2 eV narrower than measured on average, and it can be 1 eV narrower in an ionic crystal.", "Coordinates of k are in the reciprocal axes of the conventional cell.", "The remaining notes are on the crystal's structure and ground state.", "Nearly all the compounds of At from which the hull is built are copies of like elements' compounds, so a missing competing phase is likelier than usual.", "Spin–orbit coupling, left out unless a result names it, is strong in At. In our r²SCAN tests it raised four astatides' formation energies by 0.2 eV per At atom, lowered KAtF₄'s by as much, and narrowed the astatides' gaps by up to 0.9 eV."], "caution": "Some of these results are doubtful; see the notes after them.", "structure": {"cell": {"a": 4.157, "c": 31.943}, "sites": [["Lu", "6c", 0, 0, 0.3794], ["Si", "3a", 0, 0, 0], ["At", "6c", 0, 0, 0.222]], "relaxed_in": "r²SCAN+rVV10", "starting_structure": "a guess, made by putting other elements into a structure that a learned potential had relaxed, and scaling its cell"}, "values": {"band_gap_eV": 0.42, "gap_type": "indirect", "valence_top_at": "Γ", "conduction_bottom_at": "zone-boundary point k = (0.5, 0, 0.5)", "least_direct_gap_eV": 1.05, "least_direct_gap_at": "zone-boundary point k = (0.5, 0, 0.5)", "band_gap_with_spin_orbit_eV": 0.0}, "ground_state": {"method": "r²SCAN+rVV10", "program": "dft", "energy_above_hull_meV_per_atom": 0, "band_gap_eV": 0.19, "band_gap_with_spin_orbit_eV": 0.0, "magnetic_order": "none"}, "notes_on_the_results": {"notes": ["With the coupling, any gap is under 0.05 eV.", "The remaining notes are on the crystal's structure and ground state.", "Spin–orbit coupling takes the ground state's density of states at the Fermi level from 0.00 to 0.08 per eV per atom."]}, "run_times": {"this_property": ["HSE06 single point with band energies (5 atoms, 100 k-points, bands at 2 k-points): 46 s on 16 vCPUs (Intel Xeon).", "HSE06+SOC single point with band energies (5 atoms, 100 k-points, bands at 1 k-point): 4.0 min on 16 vCPUs (Intel Xeon).", "Together these used 77 vCPU-minutes."]}}